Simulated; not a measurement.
{"property": "hyperfine couplings of a paramagnetic defect, as ESR and ENDOR would see them", "host": "α-quartz SiO₂", "formula": "SiO2", "defect": "As on a site of Si next to C on a site of Si", "symbol": "As_Si–C_Si", "charge": 0, "spin_S": "1/2", "method": "Every coupling is calculated by DFT, and not measured, in the plane-wave PAW program VASP 6.6.1 (a patched build), with the tensors as in Szász, Hornos, Marsman and Gali (Phys. Rev. B 88, 075202). Each is under its method's name: the screened hybrid HSE06; DD-PBE0, an unscreened hybrid with a share of 1/ε∞ = 0.417 of exact exchange (with ε∞ from r²SCAN in our DFT code); the meta-GGA r²SCAN; or the GGA PBEsol. With less exact exchange a trapped carrier tends to spread further. The cell has 144 sites, on r²SCAN's lattice from our DFT code, with the Γ point alone, a cutoff of 400 eV and the PAW files As_GW, C, O and Si_GW. The starting structure and the spin came from an earlier search over sites, shapes and spins, in r²SCAN and HSE06 in our DFT code. HSE06 relaxed it at that spin, aiming at forces under 0.05 eV/Å. Each method was then made self-consistent at that one structure and spin, from HSE06's orbitals. The contact term includes VASP's perturbative term for the core's polarisation at C and O, which VASP finds with a GGA's potential in every method. It leaves out the frozen core's polarisation at As and Si. The calculation is scalar-relativistic, with no spin–orbit coupling, and so has no g shift and no orbital term. It has no vibrations either. Nuclear spins, moments and abundances are from EasySpin's table, after Stone (IAEA INDC(NDS)-0658 and 0650).", "lab_check": "For nuclei other than transition-metal guests' own, the method passed its check against 73 measured couplings of 45 centres: HSE06's median error in a coupling's size was 7%, with 65 within 30%. DD-PBE0's was 7%, r²SCAN's 10% and PBEsol's 19%. HSE06's median error in 16 measured quadrupole couplings' sizes was 8%, and 58 of 71 centres had the point group of their source's model. Signs weren't checked, and many of the measured values were read from abstracts or from others' tables. Another 8 measured centres have no finished calculation.", "known_error": "In tests in HSE06 on a few centres, the largest coupling of the atom with the most spin changed by up to 7% in a cell twice as large (5 centres, in SiC, AlN, Si₃N₄ and HfO₂), by up to 3% with a higher cutoff and finer grids (9 centres), and by under 1% when relaxed further (10). In the first two of those tests, weaker couplings changed by up to 11% and 6%. All of those were at the Γ point. For five more centres in smaller cells of InGaZnO₄, In₂O₃ and ZnO, three of them at a mean-value point, the higher cutoff and finer grids changed none by over 4%. In narrower gaps the spin reaches further, and the errors are larger: for Se⁺ in Si, in PBEsol, 512 sites on a mesh changed the nearest Si's coupling by about 20%, and a weaker one by over a factor of two. Each PAW file was tested on a few small radicals or free ions, against all-electron X2C in PySCF in the same functional, with the coupling's operator by our own code. Each isotope below has VASP's error in a for the worst test with s-like spin, and for the worst with pure p or d spin, whose a comes from polarisation alone, where there was such a test. Those errors are percentages of the all-electron HSE06 value, and a positive one lies on the side away from zero. With p or d spin, much of r²SCAN's and PBEsol's difference from HSE06 in a is this error in the core's treatment, so b and the atoms' spins compare the functionals more fairly. The field gradients weren't tested in that way. Quadrupole couplings of B, Zn, Ga, Ge and In may be somewhat off. Searching 61 defects again, with three times the random moves, found a lower state at 7 of their 183 stable charges (4%).", "definitions": "Couplings are for H = S·A·I, with the state's whole spin S, and include the sign of the isotope's magnetic moment. The isotropic part a is the contact term. The axial part b is half of the dipolar principal value of largest size, so an axial tensor has a + 2b along its axis and a − b across it. At g = 2, 28.0 MHz splits a line by 1 mT. Vzz is the electric field gradient's principal value of largest size, and η is |Vxx − Vyy|/|Vzz|. In the methods other than HSE06, b and Vzz are from the principal values whose axes lie nearest to HSE06's. An atom's spin is the net spin, in electrons, of all the space that is nearer to it than to any other atom, so a vacancy's is shared among its neighbours. The parts by angular momentum are those within its PAW sphere, which misses much of a diffuse orbital and can take in some of a neighbour's. Places are in Å from the defect's middle. They and the axes are in the Cartesian frame of the primitive cell below. A small v is a vacancy.", "notes": ["In the search this charge was never the lowest, at any Fermi level in the gap, so it would be seen only out of equilibrium, as after light or irradiation."], "structure_in_HSE06": {"in_words": "One As lies 0.41 Å from a 4-fold site of Si, with 4 O at 1.73 to 1.90 Å. One C lies 0.31 Å from a 4-fold site of Si, with 4 O at 1.38 to 1.40 Å. Those two atoms are 2.95 Å apart.", "atoms_as_element_x_y_z_spin": ["As 1.13 -0.09 -0.95 0.38", "C -1.13 0.09 0.95 0.00", "O 0.23 0.07 0.73 0.26", "O -1.55 -1.16 1.35 0.00", "O -1.31 1.05 1.94 0.03", "O -1.83 0.45 -0.21 0.00", "O 0.79 1.48 -1.58 0.04", "O 2.67 0.33 -0.27 0.04", "O 1.71 -0.81 -2.50 0.20"]}, "spin_on_all_atoms_by_element": {"HSE06": {"As": 0.38, "C": 0.0, "O": 0.61, "Si": 0.01}, "DD-PBE0": {"As": 0.39, "C": 0.0, "O": 0.6, "Si": 0.01}, "r²SCAN": {"As": 0.37, "C": 0.0, "O": 0.63, "Si": 0.01}, "PBEsol": {"As": 0.35, "C": 0.0, "O": 0.64, "Si": 0.01}}, "isotopes": {"⁷⁵As": {"I": "3/2", "γ/2π_MHz/T": 7.315, "Q_barn": 0.314, "natural_abundance_percent": 100.0, "tests_on_radicals": {"with s-like spin": {"all_electron_a_in_HSE06_MHz": 1127, "VASP's_error_percent": {"HSE06": 2, "r²SCAN": -3, "PBEsol": 3}}, "with pure p spin": {"all_electron_a_in_HSE06_MHz": -25.0, "VASP's_error_percent": {"HSE06": 43, "r²SCAN": 218, "PBEsol": -30}}, "VASP's_error_in_b_in_HSE06_percent": 1}}, "¹³C": {"I": "1/2", "γ/2π_MHz/T": 10.708, "natural_abundance_percent": 1.07, "tests_on_radicals": {"with s-like spin": {"all_electron_a_in_HSE06_MHz": 288, "VASP's_error_percent": {"HSE06": 1, "r²SCAN": 9, "PBEsol": 5}}, "with pure p spin": {"all_electron_a_in_HSE06_MHz": 83.2, "VASP's_error_percent": {"HSE06": 5, "r²SCAN": 40, "PBEsol": 19}}, "VASP's_error_in_b_in_HSE06_percent": 3}}, "¹⁷O": {"I": "5/2", "γ/2π_MHz/T": -5.774, "Q_barn": -0.0256, "natural_abundance_percent": 0.038, "tests_on_radicals": {"with s-like spin": {"all_electron_a_in_HSE06_MHz": -275, "VASP's_error_percent": {"HSE06": 3, "r²SCAN": 15, "PBEsol": 6}}, "with pure p spin": {"all_electron_a_in_HSE06_MHz": -58.8, "VASP's_error_percent": {"HSE06": 5, "r²SCAN": 69, "PBEsol": 19}}, "VASP's_error_in_b_in_HSE06_percent": 2}}, "²⁹Si": {"I": "1/2", "γ/2π_MHz/T": -8.465, "natural_abundance_percent": 4.6832, "tests_on_radicals": {"with s-like spin": {"all_electron_a_in_HSE06_MHz": -416, "VASP's_error_percent": {"HSE06": 1, "r²SCAN": -5, "PBEsol": 2}}, "with pure p spin": {"all_electron_a_in_HSE06_MHz": -145, "VASP's_error_percent": {"HSE06": 3, "r²SCAN": -15, "PBEsol": 8}}, "VASP's_error_in_b_in_HSE06_percent": -1}}}, "about_the_shells": "No symmetry was imposed on the runs. The approximate point group has those of the crystal's operations that keep the nearby atoms within 0.07 Å (0.2 Å in a flexible network, if its bonds match), and the main spins and their couplings within 15%, in HSE06 or on a mesh if one was run. Spins and tensors are averaged over it, since the supercell and its k-point often have less symmetry than the defect. Where they split like nuclei by more than that, the group found is too low. A shell is the nuclei of one element that lie about as far from the defect's middle and whose principal values match within about 5% of the largest, by symmetry or by chance. Its values are their mean, and its place, neighbours and axis are those of one of them. Only the defect's own atoms, those with the most spin and the most strongly coupled are given, and none that lies nearly as close to the defect's image in the next cell. The values are for one frozen structure, whose spin can be gathered on fewer atoms than ESR finds. A real centre that hops or tunnels between like distortions shows their average, and one on another of the host's sites may differ.", "approximate_point_group": "C1", "shells": [{"nucleus": "⁷⁵As", "count": 1, "role": "the defect's own and the one with the most spin in HSE06", "place_Å": "1.13 -0.09 -0.95", "neighbours": "4 O at 1.73 to 1.90 Å", "spin_on_each_atom": {"HSE06": 0.379, "DD-PBE0": 0.393, "r²SCAN": 0.366, "PBEsol": 0.35}, "spin_in_its_sphere_in_HSE06": {"s": 0.158, "p": 0.087, "d": 0.012}, "isotropic_a_MHz": {"HSE06": 3883, "DD-PBE0": 4035, "r²SCAN": 3712, "PBEsol": 3621}, "axial_b_MHz": {"HSE06": 87.3, "DD-PBE0": 99.0, "r²SCAN": 81.1, "PBEsol": 67.2}, "principal_values_in_HSE06_MHz": [4058, 3820, 3772], "axis_of_b_in_HSE06": "0.57 0.82 -0.03", "quadrupole_coupling_eQVzz/h_MHz": {"HSE06": -92.5, "DD-PBE0": -101, "r²SCAN": -89.5, "PBEsol": -77.3}, "η_in_HSE06": 0.16}, {"nucleus": "¹³C", "count": 1, "role": "the defect's own", "place_Å": "-1.13 0.09 0.95", "from_the_nearest_atom_with_the_most_spin_Å": 2.95, "neighbours": "4 O at 1.38 to 1.40 Å", "spin_on_each_atom": {"HSE06": -0.001, "DD-PBE0": -0.002, "r²SCAN": -0.002, "PBEsol": 0.001}, "spin_in_its_sphere_in_HSE06": {"s": -0.002, "p": -0.003}, "isotropic_a_MHz": {"HSE06": -11.1, "DD-PBE0": -12.5, "r²SCAN": -12.5, "PBEsol": -9.04}, "core's_part_of_a_in_HSE06_MHz": 0.45, "axial_b_MHz": {"HSE06": 1.94, "DD-PBE0": 1.97, "r²SCAN": 1.88, "PBEsol": 1.78}, "principal_values_in_HSE06_MHz": [-13.3, -12.7, -7.2], "axis_of_b_in_HSE06": "1.00 -0.02 -0.07"}, {"nucleus": "¹⁷O", "count": 1, "place_Å": "0.23 0.07 0.73", "from_the_nearest_atom_with_the_most_spin_Å": 1.9, "neighbours": "1 C at 1.38 Å and 1 As at 1.90 Å", "spin_on_each_atom": {"HSE06": 0.264, "DD-PBE0": 0.267, "r²SCAN": 0.266, "PBEsol": 0.257}, "spin_in_its_sphere_in_HSE06": {"s": 0.013, "p": 0.237}, "isotropic_a_MHz": {"HSE06": -97.2, "DD-PBE0": -112, "r²SCAN": -107, "PBEsol": -78.4}, "core's_part_of_a_in_HSE06_MHz": 39.9, "axial_b_MHz": {"HSE06": -49.0, "DD-PBE0": -50.1, "r²SCAN": -49.5, "PBEsol": -45.6}, "principal_values_in_HSE06_MHz": [-195, -48.5, -47.8], "axis_of_b_in_HSE06": "-0.14 0.45 0.88", "quadrupole_coupling_eQVzz/h_MHz": {"HSE06": -9.5, "DD-PBE0": -9.77, "r²SCAN": -9.31, "PBEsol": -8.87}, "η_in_HSE06": 0.89}, {"nucleus": "¹⁷O", "count": 1, "place_Å": "1.71 -0.81 -2.50", "from_the_nearest_atom_with_the_most_spin_Å": 1.81, "neighbours": "1 Si at 1.62 Å and 1 As at 1.81 Å", "spin_on_each_atom": {"HSE06": 0.203, "DD-PBE0": 0.204, "r²SCAN": 0.205, "PBEsol": 0.2}, "spin_in_its_sphere_in_HSE06": {"s": 0.015, "p": 0.171}, "isotropic_a_MHz": {"HSE06": -118, "DD-PBE0": -128, "r²SCAN": -126, "PBEsol": -105}, "core's_part_of_a_in_HSE06_MHz": 27.7, "axial_b_MHz": {"HSE06": -35.2, "DD-PBE0": -36.0, "r²SCAN": -35.8, "PBEsol": -33.1}, "principal_values_in_HSE06_MHz": [-188, -82.8, -82.5], "axis_of_b_in_HSE06": "-0.50 -0.09 0.86", "quadrupole_coupling_eQVzz/h_MHz": {"HSE06": -6.71, "DD-PBE0": -6.94, "r²SCAN": -6.44, "PBEsol": -6.18}, "η_in_HSE06": 0.5}, {"nucleus": "¹⁷O", "count": 1, "place_Å": "0.79 1.48 -1.58", "from_the_nearest_atom_with_the_most_spin_Å": 1.73, "neighbours": "1 Si at 1.62 Å and 1 As at 1.73 Å", "spin_on_each_atom": {"HSE06": 0.044, "DD-PBE0": 0.041, "r²SCAN": 0.045, "PBEsol": 0.051}, "spin_in_its_sphere_in_HSE06": {"s": 0.003, "p": 0.037}, "isotropic_a_MHz": {"HSE06": -21.6, "DD-PBE0": -20.3, "r²SCAN": -24.7, "PBEsol": -24.8}, "core's_part_of_a_in_HSE06_MHz": 6.09, "axial_b_MHz": {"HSE06": -8.5, "DD-PBE0": -8.24, "r²SCAN": -8.6, "PBEsol": -8.91}, "principal_values_in_HSE06_MHz": [-38.6, -13.1, -13.0], "axis_of_b_in_HSE06": "0.26 0.96 -0.11", "quadrupole_coupling_eQVzz/h_MHz": {"HSE06": -7.98, "DD-PBE0": -8.18, "r²SCAN": -7.76, "PBEsol": -7.53}, "η_in_HSE06": 0.4}, {"nucleus": "¹⁷O", "count": 1, "place_Å": "2.67 0.33 -0.27", "from_the_nearest_atom_with_the_most_spin_Å": 1.73, "neighbours": "1 Si at 1.62 Å and 1 As at 1.73 Å", "spin_on_each_atom": {"HSE06": 0.036, "DD-PBE0": 0.033, "r²SCAN": 0.035, "PBEsol": 0.041}, "spin_in_its_sphere_in_HSE06": {"s": 0.002, "p": 0.029}, "isotropic_a_MHz": {"HSE06": -19.4, "DD-PBE0": -18.1, "r²SCAN": -21.6, "PBEsol": -22.7}, "core's_part_of_a_in_HSE06_MHz": 4.79, "axial_b_MHz": {"HSE06": -6.97, "DD-PBE0": -6.76, "r²SCAN": -6.93, "PBEsol": -7.26}, "principal_values_in_HSE06_MHz": [-33.4, -12.6, -12.3], "axis_of_b_in_HSE06": "0.72 0.68 0.10", "quadrupole_coupling_eQVzz/h_MHz": {"HSE06": -8.24, "DD-PBE0": -8.44, "r²SCAN": -8.02, "PBEsol": -7.8}, "η_in_HSE06": 0.32}, {"nucleus": "¹⁷O", "count": 1, "place_Å": "-1.31 1.05 1.94", "from_the_nearest_atom_with_the_most_spin_Å": 3.94, "neighbours": "1 C at 1.39 Å and 1 Si at 1.66 Å", "spin_on_each_atom": {"HSE06": 0.034, "DD-PBE0": 0.03, "r²SCAN": 0.04, "PBEsol": 0.043}, "spin_in_its_sphere_in_HSE06": {"s": 0.001, "p": 0.03}, "isotropic_a_MHz": {"HSE06": -3.82, "DD-PBE0": -4.59, "r²SCAN": -6.17, "PBEsol": -3.33}, "core's_part_of_a_in_HSE06_MHz": 5.31, "axial_b_MHz": {"HSE06": -6.5, "DD-PBE0": -5.85, "r²SCAN": -7.4, "PBEsol": -7.65}, "principal_values_in_HSE06_MHz": [-16.8, 2.73, 2.62], "axis_of_b_in_HSE06": "0.82 -0.43 -0.39", "quadrupole_coupling_eQVzz/h_MHz": {"HSE06": -9.87, "DD-PBE0": -10.1, "r²SCAN": -9.66, "PBEsol": -9.32}, "η_in_HSE06": 0.39}, {"nucleus": "²⁹Si", "count": 1, "place_Å": "2.59 -2.11 -2.93", "from_the_nearest_atom_with_the_most_spin_Å": 3.18, "neighbours": "4 O at 1.61 to 1.62 Å", "spin_on_each_atom": {"HSE06": 0.006, "DD-PBE0": 0.005, "r²SCAN": 0.006, "PBEsol": 0.007}, "spin_in_its_sphere_in_HSE06": {"p": 0.002, "d": 0.003}, "isotropic_a_MHz": {"HSE06": -3.22, "DD-PBE0": -1.9, "r²SCAN": -2.58, "PBEsol": -5.2}, "axial_b_MHz": {"HSE06": -1.95, "DD-PBE0": -1.95, "r²SCAN": -1.9, "PBEsol": -1.89}, "principal_values_in_HSE06_MHz": [-7.12, -1.39, -1.14], "axis_of_b_in_HSE06": "-0.40 0.91 -0.11"}], "agreement_between_methods": {"about": "Each is against HSE06. The overlap is 1 − Σ|s − s′|/Σ(|s| + |s′|) over all atoms, and is 1 where their spins are the same. The counts and the mean are over the shells above that have a principal value of 5 MHz or more in HSE06, and the mean is of the changes' sizes, in the principal value whose axis lies nearest to that of HSE06's largest.", "DD-PBE0": {"overlap_of_the_atoms'_spins": 0.98, "shells_with_the_same_sign_of_a": "8 of 8", "same_strongest_shell": true, "mean_change_in_the_largest_principal_value_percent": 8}, "r²SCAN": {"overlap_of_the_atoms'_spins": 0.99, "shells_with_the_same_sign_of_a": "8 of 8", "same_strongest_shell": true, "mean_change_in_the_largest_principal_value_percent": 9}, "PBEsol": {"overlap_of_the_atoms'_spins": 0.96, "shells_with_the_same_sign_of_a": "8 of 8", "same_strongest_shell": true, "mean_change_in_the_largest_principal_value_percent": 13}}, "host_crystal": {"space_group": "P3_221", "primitive_cell_Å": ["4.9192 0.0000 0.0000", "-2.4596 4.2602 0.0000", "0.0000 0.0000 5.4160"], "supercell_matrix": [[-2, 1, 0], [-2, -3, 0], [2, 1, 2]], "nearest_image_Å": 13}, "run_times": ["a rough start in PBEsol or PBEsol+U, an HSE06 relaxation, and the couplings in HSE06 and then in the three other methods, in VASP (144 atoms): 5,932 s on 16 vCPUs (AMD EPYC)."]}